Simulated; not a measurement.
{"formula": "Tb2GeB2O8", "space_group": "Pbcn", "property": "lattice thermal conductivity", "of": {"temperature_K": 600}, "method": {"name": "the phonons' Boltzmann equation with three-phonon, four-phonon and isotope scattering, and wave-like tunnelling between branches, on forces from r²SCAN", "program": "Our DFT code, phono3py 4.13 and FourPhonon 1.3, with our own scripts for the force constants", "known_error": "In our test of r²SCAN near 300 K on 44 crystals that are bonded in three dimensions, it lay typically 13% above single crystals' measured values and 50% above polycrystals', and one in ten was off by a factor of 2."}, "notes": ["The conductivity is a mean over directions, for the perfect lattice as it is at 0 K, whether or not that survives to this temperature.", "The force constants were fitted to the forces in 36 randomly displaced supercells, with Born charges found by perturbation theory in our DFT code with r²SCAN.", "The strongest bonds set the cubic forces' share, which says little of a loosely held atom.", "The carriers' medians are weighted by the heat that each mode carries, and that of the free path needn't be the product of the other two. These medians follow whichever modes still carry the heat, so more scattering can raise them.", "Branches are counted from the lowest at each wavevector.", "The phonons' mesh has 81 wavevectors, and a listed mode's share of the heat is that of all its equivalent wavevectors together. The modes nearest Γ also stand for the longer waves that the mesh misses, so their shares, and those of the lowest frequencies, depend on the mesh.", "Tunnelling between branches is in the conductivity, and is left out of the shares of the heat and of the medians.", "The 4f levels of Tb, which scatter phonons and hold heat in a real crystal, are left out.", "Wavevectors q are in the reciprocal axes of the conventional cell.", "Our tests of these vibrations against measurement had no crystal with a partly filled 4f shell in the core.", "The remaining notes are on the crystal's structure and ground state.", "Tb is calculated as trivalent, with its 4f electrons held in the core, so their moment and levels are left out. Its PAW file is pslibrary's, regenerated with an added f projector that was set by agreement with VASP.", "Tb's filled 4f level can really lie above the anions' bands, and narrow the gap greatly.", "The gap in r²SCAN is usually too narrow, unless a real 4f level lies inside it."], "structure": {"cell": {"a": 13.43, "b": 4.39, "c": 9.239}, "sites": [["Tb", "8d", 0.1401, 0.0413, 0.0256], ["Ge", "4c", 0, 0.5734, 0.25], ["B", "8d", 0.2002, 0.4698, 0.2971], ["O", "8d", 0.0043, 0.2034, 0.9033], ["O", "8d", 0.107, 0.3386, 0.2324], ["O", "8d", 0.1921, 0.4622, 0.4522], ["O", "8d", 0.2143, 0.2141, 0.7418]], "relaxed_in": "r²SCAN", "starting_structure": "a measured one from the Crystallography Open Database"}, "values": {"conductivity_W_per_m_K": 3.3, "conductivity_by_axis_W_per_m_K": {"a": 3.7, "b": 3.8, "c": 2.4}, "isotopically_pure_conductivity_W_per_m_K": 3.3, "conductivity_in_100_nm_grains_W_per_m_K": 2.6, "conductivity_by_axis_within_one_100_nm_grain_W_per_m_K": {"a": 2.7, "b": 3.2, "c": 1.9}, "frequency_below_which_heat_is_carried_in_100_nm_grains_cm-1": {"50%": 76, "90%": 506}, "percent_of_heat_by_the_lowest_three_branches_in_100_nm_grains": 41, "lattice_thermal_diffusivity_mm2_per_s": 0.96, "isochoric_heat_capacity_MJ_per_m3_K": 3.42, "heat_carriers": {"median_free_path_nm": 20, "median_speed_km_per_s": 2.6, "median_lifetime_ps": 7.1, "percent_of_heat_capacity_that_carries_half_the_heat": 0.55}, "frequency_below_which_heat_is_carried_cm-1": {"50%": 59, "90%": 428}, "percent_of_heat_by_frequency_cm-1": {"0 to 100": 69, "100 to 200": 13, "200 to 300": 6, "300 to 400": 2, "400 to 500": 3, "500 to 600": 1, "600 to 700": 1, "700 to 800": 2, "over 800": 4}, "percent_of_heat_by_branch": {"1": 22, "2": 21, "3": 8, "4": 4, "5": 9, "6": 1, "7 to 156": 35}, "modes_that_carry_the_most_heat": [{"branch": 2, "at": "q = (1/3, 0, 0)", "equivalent_wavevectors": 2, "frequency_cm-1": 31, "speed_km_per_s": 3.6, "lifetime_ps": 39, "percent_of_heat": 6.0}, {"branch": 5, "at": "q = (1/3, 0, 0)", "equivalent_wavevectors": 2, "frequency_cm-1": 60, "speed_km_per_s": 5.4, "lifetime_ps": 16, "percent_of_heat": 5.1}, {"branch": 1, "at": "q = (1/3, 0, 0)", "equivalent_wavevectors": 2, "frequency_cm-1": 27, "speed_km_per_s": 3.1, "lifetime_ps": 35, "percent_of_heat": 4.0}, {"branch": 3, "at": "q = (0, 1/9, 0)", "equivalent_wavevectors": 2, "frequency_cm-1": 52, "speed_km_per_s": 5.6, "lifetime_ps": 11, "percent_of_heat": 3.6}, {"branch": 1, "at": "q = (0, 0, 1/3)", "equivalent_wavevectors": 2, "frequency_cm-1": 38, "speed_km_per_s": 3.0, "lifetime_ps": 20, "percent_of_heat": 3.4}, {"branch": 2, "at": "q = (0, 1/9, 0)", "equivalent_wavevectors": 2, "frequency_cm-1": 30, "speed_km_per_s": 3.2, "lifetime_ps": 28, "percent_of_heat": 3.0}, {"branch": 2, "at": "q = (1/3, 1/9, 0)", "equivalent_wavevectors": 4, "frequency_cm-1": 41, "speed_km_per_s": 3.0, "lifetime_ps": 15, "percent_of_heat": 2.8}, {"branch": 1, "at": "q = (1/3, 0, 1/3)", "equivalent_wavevectors": 4, "frequency_cm-1": 46, "speed_km_per_s": 2.7, "lifetime_ps": 14, "percent_of_heat": 2.6}], "heat_capacity_weighted_anharmonic_linewidth_percent_of_frequency": 2.4, "cubic_forces_at_classical_thermal_displacements_percent_of_harmonic": 17, "four_phonon_percent_of_heat_carrying_phonons_scattering": 8, "tunnelling_percent_of_conductivity": 20}, "ground_state": {"method": "r²SCAN", "program": "our DFT code", "energy_above_hull_meV_per_atom": 0, "magnetic_order_without_4f_moments": "none"}, "notes_on_the_results": {"notes": ["The conductivity would be 7% higher without four-phonon scattering, and unchanged in the relaxation-time approximation.", "Our own correction for the longest sound waves, which phono3py's mesh samples poorly, gives 15% of the conductivity.", "The grains' walls are taken to scatter every phonon. The conductivity in grains includes 0.64 W/(m K) of tunnelling, which was calculated again with the walls' scattering added to the modes' widths. The values by axis within one grain include tunnelling.", "Tunnelling isn't calculated again for the mean values without four-phonon scattering and with one isotope of each element, but is held at 0.64 W/(m K).", "By the fitted force constants, the lowest optical mode at Γ is 68 cm⁻¹, moving the atoms mostly along c, with 69% of its kinetic energy on Tb, 15% on Ge and 15% on O; and the lowest mode of the waves that double the cell, at q = (1/2, 0, 0), is 40 cm⁻¹, moving the atoms mostly along c, with 64% of its kinetic energy on Tb, 21% on O and 12% on Ge. Under 40 cm⁻¹ the fit can be off by tens of cm⁻¹, and can hide a weak instability. A mode can be low because its atoms are heavy, so these shares needn't show which atom is held most loosely.", "A separate calculation of its harmonic spectrum, by frozen waves, found no imaginary mode at its own wavevectors."]}, "run_times": {"this_property": ["Drawing of randomly displaced supercells: 4 s on 4 vCPUs (AMD EPYC).", "Our DFT code, r²SCAN single point, 40 runs: from 7 s (156 atoms, 2 k-points) to 83 s (260 atoms, 4 k-points) on 16 vCPUs, summing to 20 min.", "Our DFT code, r²SCAN DFPT permittivity and Born charges with their ground state (52 atoms, 16 k-points, 64-point k-mesh for the field's response in a reduced basis): 7.7 min on 16 vCPUs (Intel Xeon).", "phono3py and FourPhonon, phonon Boltzmann transport with three-phonon scattering and randomly sampled four-phonon processes, after a fit of force constants to given forces (52 atoms, 81 three-phonon q-points): 10 min on 16 vCPUs (Intel Xeon).", "Together these used 10 vCPU-hours."]}}